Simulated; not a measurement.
{"formula": "CsFe2Se3", "space_group": "Cmcm", "property": "band gap and magnetic moments under pressure", "method": {"name": "r²SCAN+rVV10, from cells of slightly less and more volume with the shape and atoms relaxed, at 0 K", "program": "dft", "known_error": "In our tests of r²SCAN on nine mostly stiff crystals without moments, the gap's dE/d ln V was on average 1.0 eV from the measured one and its dE/dP 7 meV per GPa, though a soft crystal's error per GPa can be many times that, and those tests say nothing of a magnet's slopes."}, "notes": ["The remaining notes are on the crystal's structure and ground state.", "Without a U, the gap in r²SCAN+rVV10 of a compound with moments on an open d shell can be several times too narrow.", "r²SCAN+rVV10 can choose the wrong magnetic order, or give one to a crystal that really has none."], "caution": "Some of these results are doubtful; see the notes after them.", "values": {"gap_slope_with_pressure_meV_per_GPa": -44.4, "gap_slope_with_log_volume_eV": 0.84, "least_direct_gap_slope_with_log_volume_eV": 0.85, "log_moment_slope_with_log_volume": 0.18, "hydrostatic_bulk_modulus_GPa": 18.9}, "structure": {"cell": {"a": 9.711, "b": 11.84, "c": 5.733}, "sites": [["Cs", "4c", 0, 0.1626, 0.25], ["Fe", "8e", 0.3615, 0, 0], ["Se", "4c", 0, 0.6225, 0.25], ["Se", "8g", 0.2295, 0.8874, 0.25]], "relaxed_in": "r²SCAN+rVV10", "starting_structure": "a calculated one from the Materials Project"}, "ground_state": {"method": "r²SCAN+rVV10", "program": "dft", "energy_above_hull_meV_per_atom": 0, "band_gap_eV": 1.29, "magnetic_order": "antiferromagnetic"}, "notes_on_the_results": {"notes": ["With 2% less and more volume (steps of 0.02 in ln V), and the shape and atoms relaxed, in the same magnetic order, the pressure changes by +0.41 and −0.35 GPa, which is a bulk modulus of 18.9 GPa. Each 1% of volume changes a by 0.22%, b by 0.62% and c by 0.16%.", "The r²SCAN+rVV10 gap changes by −17 meV when squeezed and by +16 meV when stretched, so dE/d ln V is 0.84 eV and dE/dP is −44.4 meV per GPa.", "The least direct gap changes by −17 meV when squeezed and by +17 meV when stretched, so its dE/d ln V is 0.85 eV and its dE/dP is −44.7 meV per GPa.", "The integral of the spin density's size, which is 1.19 μB per atom, changes by −0.37% when squeezed and by +0.34% when stretched, so d ln m/d ln V is 0.18.", "A slope of under 1 eV in the volume is within the method's error, so even its sign is unsure."]}, "run_times": {"this_property": ["r²SCAN+rVV10 relaxation in a fixed cell, 9 runs (24 atoms, 60 k-points, spin-polarised): from 38 s (1 step) to 84 s (4 steps) on 16 vCPUs (AMD EPYC), summing to 8.9 min.", "r²SCAN+rVV10 single point with band energies, 3 runs (24 atoms, 60 k-points, bands at 36 k-points, spin-polarised): 51 to 58 s each on 16 vCPUs (AMD EPYC), summing to 2.8 min.", "Together these used 3.1 vCPU-hours."]}}